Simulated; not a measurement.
{"material": "amorphous Hf₅₁Zr₃₉Ti₁₀ oxide", "family": "amorphous high-κ oxides", "design": {"base": "Hf", "second": "Zr", "second_percent": 39, "third": "Ti", "third_percent": 10, "fourth": null, "fourth_percent": 0, "nitrogen": 0}, "nominal_atomic_percent": {"Hf": 17.0, "O": 66.67, "Ti": 3.33, "Zr": 13.0}, "method": "One cell of this glass, which learned potentials quenched from the melt and DFT then relaxed. One cell's values scatter about the glass's. Springs kept the hot anions from pairing. So fast a quench leaves more disorder than a real glass has, and the composition may really crystallise or unmix. VASP then calculated the cells in r²SCAN+rVV10 at one k-point, without spin. A cell counts as relaxed if no force is over 0.15 eV/Å. A learned potential proposes how the ions follow a strain or a field, and directions in which it slides are pinned. That can leave one cell's modulus a fifth too high. The moduli are Voigt's averages, an upper bound. Neighbours are counted within 1.32 times the cation's usual distance to its three nearest anions, and their means are over the cations. The mean bond length averages each kind of bond's median. The formation energy is from the elements' crystals and molecules, whose runs had their own cutoff and k-meshes, with no correction. The electrons' responses are plain r²SCAN's. The spectrum is of independent electrons on a finer mesh, with the empty bands raised by HSE06's shift. Tauc's line is fitted where α is 30,000 to 200,000 per cm, and no gap is given where it ends well below the cells' lowest transitions. The index is at 633 nm, from ε∞ in a finite field, with that spectrum's dispersion.", "check_against_measurements": {"summary": "Against measurements on dense films and bulk glasses of oxides and oxynitrides, this method's mean error, and its root-mean-square error in a change, were: density 1% low and 5% (45 cases); Young's modulus 18% low and 21% (29 cases); index 1% high and 3% (34 cases); dielectric constant κ 3% low and 37% (76 cases); Tauc gap 13% low and 23% (31 cases, and 1 with no value). Over amorphous materials of all sorts, they were 1% high and 2% for 50 bond lengths, and 1% high and 13% for 53 coordination numbers. No formation energy or thermal conductivity was compared.", "properties": {"density": {"bar": "met", "least_change_taken_as_resolved": "12%"}, "Young's modulus": {"bar": "missed, with an error in a change of 21% (23% among films), against a bar of 11% and 64% for predicting no change", "least_change_taken_as_resolved": "26%"}, "refractive index": {"bar": "missed, with an error in a change of 4.1% among films, against a bar of 3.5% and 19% for predicting no change", "least_change_taken_as_resolved": "7%"}, "dielectric constant κ": {"bar": "missed, with an error in a change of 37% (45% among films), against a bar of 15% and 90% for predicting no change", "least_change_taken_as_resolved": "57%"}, "Tauc gap": {"bar": "missed, with an error in a change of 23%, against a bar of 9% and 39% for predicting no change", "least_change_taken_as_resolved": "26%"}, "mean bond length": {"bar": "missed, with an error in a change of 2.7% among films, against a bar of 2% and 22% for predicting no change", "least_change_taken_as_resolved": "4%"}, "mean coordination number": {"bar": "missed, with an error in a change of 13% (15% among films), against a bar of 10% and 69% for predicting no change", "least_change_taken_as_resolved": "17%"}}}, "known_limit": "In the comparison with measurements, five of nine films with much La or Zr had a calculated κ of 1.6 to 1.8 times the measured one, though two of LaLuO₃ had a third too little. So a rise in κ that comes from adding either may not be real.", "atoms_in_the_cell": {"Hf": 17, "O": 66, "Ti": 3, "Zr": 13}, "density_g_per_cm3": 7.262, "youngs_modulus_gpa": 138.139, "mean_coordination": 6.303, "mean_bond_length_angstrom": 2.099, "formation_energy_ev_per_atom": -3.653, "static_dielectric_constant": 18.888, "refractive_index": 2.135, "tauc_gap_ev": 4.484, "bulk_modulus_gpa": 125.149, "shear_modulus_gpa": 52.483, "electronic_dielectric_constant": 4.409, "hse06_gap_between_levels_at_gamma_ev": 4.545, "failures": [], "structure_from_the_learned_potential": {"cubic_cell_side_angstrom": 10.739, "positions_angstrom": {"Hf": [[6.727, 9.243, 7.946], [5.585, 8.532, 0.05], [0.99, 8.264, 5.376], [3.191, 5.826, 4.524], [9.377, 0.34, 7.051], [10.607, 4.242, 2.937], [10.465, 2.998, 8.51], [1.726, 5.648, 7.538], [4.277, 3.276, 7.405], [8.104, 6.141, 2.142], [1.583, 1.045, 2.113], [8.696, 8.64, 10.486], [3.681, 3.53, 1.459], [2.8, 1.019, 9.702], [6.926, 3.675, 0.983], [3.814, 5.959, 10.022], [7.61, 3.755, 6.605]], "O": [[9.829, 6.057, 3.418], [7.052, 9.779, 10.054], [7.131, 7.655, 0.921], [9.379, 7.906, 1.649], [3.292, 1.652, 0.946], [8.365, 1.999, 5.977], [7.823, 7.508, 8.911], [8.632, 3.952, 8.362], [7.46, 4.697, 4.849], [7.949, 5.965, 6.955], [6.669, 10.078, 3.907], [10.228, 1.256, 2.267], [4.31, 1.909, 8.795], [1.38, 4.696, 4.209], [3.883, 7.56, 0.625], [4.878, 9.269, 8.94], [0.224, 6.82, 6.585], [2.852, 4.447, 6.18], [10.475, 8.649, 3.789], [1.819, 1.654, 4.056], [2.306, 9.995, 8.703], [10.364, 7.777, 9.419], [5.107, 5.427, 5.203], [2.567, 10.204, 3.131], [2.54, 7.288, 8.869], [0.638, 4.994, 9.257], [2.705, 7.073, 6.209], [3.842, 4.236, 3.326], [7.499, 7.377, 3.696], [10.121, 10.046, 10.698], [1.522, 2.433, 9.44], [0.143, 5.556, 1.274], [1.403, 3.169, 1.809], [9.11, 0.019, 4.719], [7.872, 5.256, 0.102], [4.818, 10.395, 6.265], [0.197, 1.665, 6.902], [7.345, 1.741, 0.597], [4.283, 7.388, 3.634], [8.095, 10.394, 1.827], [5.441, 7.803, 6.858], [8.669, 3.987, 2.207], [5.502, 2.662, 2.103], [2.597, 4.963, 0.533], [10.211, 2.96, 4.459], [10.114, 3.013, 10.707], [9.375, 1.286, 8.928], [7.311, 1.936, 3.645], [1.764, 10.587, 0.434], [5.783, 2.748, 5.894], [2.386, 9.579, 5.907], [7.203, 0.269, 7.217], [4.861, 1.087, 3.939], [0.403, 4.192, 6.953], [5.577, 6.696, 9.573], [7.837, 8.444, 6.207], [6.39, 5.087, 2.447], [5.081, 4.313, 0.122], [10.482, 9.352, 6.543], [1.802, 7.272, 3.631], [6.049, 4.268, 7.894], [3.02, 1.946, 6.331], [3.34, 4.73, 8.528], [1.423, 8.055, 1.201], [8.842, 9.554, 8.36], [4.971, 9.787, 1.562]], "Ti": [[0.235, 7.294, 2.449], [0.817, 4.287, 0.151], [9.107, 1.636, 3.911]], "Zr": [[1.185, 8.901, 10.073], [7.204, 5.576, 8.984], [6.434, 0.732, 5.411], [8.469, 9.181, 3.404], [6.684, 6.758, 5.494], [9.25, 1.135, 0.275], [3.287, 8.451, 2.372], [9.374, 7.757, 7.45], [1.354, 3.014, 5.583], [6.19, 0.571, 2.239], [3.639, 8.721, 7.372], [5.801, 3.806, 3.971], [3.276, 0.434, 4.972]]}}, "structure_relaxed_by_dft": {"cubic_cell_side_angstrom": 10.742, "positions_angstrom": {"Hf": [[6.725, 9.245, 7.949], [5.588, 8.53, 0.047], [0.994, 8.27, 5.381], [3.18, 5.825, 4.521], [9.384, 0.341, 7.052], [10.612, 4.235, 2.947], [10.471, 2.999, 8.518], [1.728, 5.648, 7.534], [4.28, 3.288, 7.404], [8.106, 6.143, 2.136], [1.589, 1.043, 2.117], [8.704, 8.632, 10.481], [3.674, 3.534, 1.458], [2.825, 1.01, 9.712], [6.921, 3.679, 0.982], [3.82, 5.956, 10.028], [7.62, 3.764, 6.612]], "O": [[9.828, 6.049, 3.403], [7.066, 9.776, 10.053], [7.141, 7.66, 0.921], [9.375, 7.922, 1.665], [3.305, 1.646, 0.942], [8.376, 2.011, 5.991], [7.813, 7.522, 8.901], [8.631, 3.946, 8.382], [7.453, 4.712, 4.858], [7.967, 5.959, 6.966], [6.659, 10.084, 3.904], [10.246, 1.254, 2.268], [4.326, 1.922, 8.8], [1.378, 4.696, 4.204], [3.868, 7.57, 0.609], [4.879, 9.272, 8.953], [0.231, 6.825, 6.584], [2.849, 4.445, 6.176], [10.461, 8.652, 3.806], [1.837, 1.667, 4.048], [2.309, 9.999, 8.708], [10.364, 7.768, 9.417], [5.096, 5.434, 5.201], [2.559, 10.206, 3.148], [2.538, 7.284, 8.865], [0.648, 4.975, 9.257], [2.703, 7.067, 6.204], [3.84, 4.253, 3.315], [7.5, 7.373, 3.697], [10.13, 10.043, 10.694], [1.533, 2.405, 9.424], [0.142, 5.559, 1.28], [1.413, 3.167, 1.805], [9.085, 0.026, 4.734], [7.868, 5.266, 0.108], [4.836, 10.402, 6.264], [0.201, 1.669, 6.9], [7.335, 1.744, 0.597], [4.269, 7.377, 3.608], [8.099, 10.414, 1.836], [5.439, 7.801, 6.868], [8.667, 3.979, 2.199], [5.498, 2.673, 2.104], [2.59, 4.966, 0.529], [10.216, 2.949, 4.462], [10.138, 2.993, 10.709], [9.378, 1.286, 8.927], [7.312, 1.943, 3.655], [1.783, 10.569, 0.446], [5.795, 2.754, 5.904], [2.395, 9.578, 5.916], [7.232, 0.254, 7.204], [4.867, 1.112, 3.942], [0.4, 4.196, 6.959], [5.585, 6.702, 9.589], [7.835, 8.438, 6.198], [6.395, 5.084, 2.449], [5.074, 4.333, 0.133], [10.482, 9.357, 6.536], [1.786, 7.277, 3.638], [6.047, 4.287, 7.891], [3.029, 1.948, 6.334], [3.343, 4.731, 8.526], [1.41, 8.05, 1.208], [8.846, 9.555, 8.361], [4.964, 9.797, 1.553]], "Ti": [[0.227, 7.305, 2.461], [0.811, 4.294, 0.162], [9.108, 1.635, 3.901]], "Zr": [[1.193, 8.9, 10.075], [7.211, 5.584, 8.985], [6.448, 0.741, 5.414], [8.458, 9.183, 3.409], [6.691, 6.756, 5.498], [9.24, 1.121, 0.264], [3.274, 8.46, 2.358], [9.379, 7.762, 7.45], [1.35, 3.003, 5.595], [6.179, 0.579, 2.236], [3.639, 8.709, 7.379], [5.788, 3.81, 3.976], [3.285, 0.434, 4.98]]}}, "run_times": ["melt and quench on the learned potential PET-MAD-S 1.6 (with VASP's single points, to correct its pressure), 6 runs (99 to 102 atoms): 6,992 to 10,559 s each on 4 vCPUs (AMD EPYC).", "r²SCAN+rVV10 relaxation in VASP, 6 runs (99 to 102 atoms): 496 to 1,968 s each on 16 vCPUs (AMD EPYC, Intel Xeon).", "r²SCAN response to a field in VASP, 4 runs (99 to 102 atoms): 1,335 to 2,331 s each on 16 vCPUs (AMD EPYC).", "r²SCAN+rVV10 force constants in VASP, 4 runs (99 to 102 atoms): 748 to 1,079 s each on 16 vCPUs (AMD EPYC, Intel Xeon).", "r²SCAN+rVV10 elastic constants in VASP, 6 runs (99 to 102 atoms): 990 to 3,731 s each on 16 vCPUs (AMD EPYC).", "HSE06 levels in VASP, 4 runs (99 to 102 atoms): 290 to 341 s each on 16 vCPUs (AMD EPYC, Intel Xeon).", "r²SCAN optical spectrum in VASP, 4 runs (99 to 102 atoms): 870 to 1,063 s each on 16 vCPUs (AMD EPYC)."]}